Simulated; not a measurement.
{"formula": "Ba2V2Te2O11", "space_group": "P2_1/m", "property": "relaxed structure and ground state", "method": {"name": "r²SCAN", "program": "VASP 6.6.1", "in_general": "The crystal is relaxed with density functional theory in VASP, a plane-wave PAW code, using r²SCAN, a meta-GGA functional, with spin. DFT starts from a learned potential's guess (PET-MAD or PET-OMat) where that lies near the starting structure, and from the starting structure too where the guess goes far. A few collinear magnetic orders are tried wherever a moment survives, and the relaxation keeps the starting symmetry unless such an order lowers it. All this is at 0 K, for perfectly ordered crystals, without zero-point energy, spin–orbit coupling, a Hubbard U or long-range dispersion forces. VASP gives the energies, forces and stresses, and our own optimiser moves the atoms and the cell, with the stress corrected for the finite cutoff."}, "structure": {"cell": {"a": 7.522, "b": 7.675, "c": 9.629, "beta": 93.81}, "sites": [["Ba", "2e", 0.1312, 0.25, 0.3559], ["Ba", "2e", 0.8666, 0.25, 0.9277], ["V", "2e", 0.3887, 0.25, 0.0756], ["V", "2e", 0.6856, 0.25, 0.513], ["Te", "4f", 0.2894, 0.036, 0.7384], ["O", "2e", 0.1956, 0.25, 0.647], ["O", "2e", 0.3388, 0.25, 0.8898], ["O", "2e", 0.4844, 0.25, 0.435], ["O", "2e", 0.6146, 0.25, 0.1181], ["O", "2e", 0.6798, 0.25, 0.6833], ["O", "4f", 0.0825, 0.5193, 0.8195], ["O", "4f", 0.1948, 0.5674, 0.5511], ["O", "4f", 0.2954, 0.0748, 0.1422]], "relaxed_in": "r²SCAN", "starting_structure": "a measured one from the Crystallography Open Database", "before_relaxation": {"space_group": "P2_1/m", "cell": {"a": 7.508, "b": 7.669, "c": 9.571, "beta": 93.57}, "sites": [["Ba", "2e", 0.128, 0.25, 0.3601], ["Ba", "2e", 0.8707, 0.25, 0.9299], ["V", "2e", 0.3898, 0.25, 0.077], ["V", "2e", 0.6846, 0.25, 0.5144], ["Te", "4f", 0.2884, 0.0362, 0.739], ["O", "2e", 0.1929, 0.25, 0.6481], ["O", "2e", 0.3382, 0.25, 0.8904], ["O", "2e", 0.4839, 0.25, 0.437], ["O", "2e", 0.6163, 0.25, 0.1204], ["O", "2e", 0.6766, 0.25, 0.6842], ["O", "4f", 0.0812, 0.5203, 0.8214], ["O", "4f", 0.1947, 0.5665, 0.5503], ["O", "4f", 0.2966, 0.0747, 0.1442]]}}, "values": {"volume_Å3_per_atom": 16.31, "density_g_per_cm3": 4.84, "formation_energy_eV_per_atom": -2.361, "cohesive_energy_eV_per_atom": 5.23, "band_gap_eV": 3.53, "least_direct_gap_eV": 3.55, "magnetic_order": "none"}, "measured": ["Measured at an unlisted temperature: a = 7.508 Å, b = 7.669 Å, c = 9.571 Å and β = 93.57° (Zhang et al., Inorganic Chemistry, 2010; COD 4317374). The relaxed volume is 0.8% larger. In the measured cell, the relaxed fractional coordinates put every atom within 0.05 Å of its measured place."], "notes_on_the_results": {"notes": ["Relaxed Ba₂V₂Te₂O₁₁: space group P2_1/m, 34 atoms in the primitive cell, 16.31 Å³ per atom, 4.84 g/cm³", "Neighbours: Ba1 has 10 O at 2.71 to 3.10 Å. Ba2 has 8 O at 2.66 to 3.01 Å [1 more O at 3.59 Å]. V1 and V2 have 4 O at 1.64 to 1.80 Å [VO₄ tetrahedron, angles 103 to 113°]. Te has 4 O at 1.84 to 2.21 Å. O1 has 2 Te at 1.97 Å (113° apart) and 1 Ba at 2.81 Å. O2 has 1 V at 1.80 Å and 2 Te at 2.21 Å. O3, O4 and O5 have 1 V at 1.64 to 1.72 Å and 1 Ba at 2.66 to 2.72 Å. O6 has 1 Te at 1.84 Å and 3 Ba (1 at 2.86, 1 at 2.87 and 1 at 3.01 Å). O7 has 1 V at 1.80 Å, 1 Te at 2.05 Å (V–O–Te 117°) and 2 Ba at 3.01 and 3.10 Å. O8 has 1 V at 1.66 Å and 2 Ba at 2.81 and 2.84 Å. The shortest Ba–V distance is 3.42 Å.", "Formation energy: −2.361 eV per atom, from bcc Ba (space group Im-3m), bcc V (space group Im-3m), trigonal Te (space group P3_121) and O₂ molecules.", "Magnetism: no moments survive from a start with parallel spins.", "Band gap (r²SCAN): 3.53 eV, indirect, from the zone-boundary point k = (0.5, 0, 0) to the zone-boundary point k = (0.5, 0, −0.5). The least direct gap is 3.55 eV, at a point near k = (0.45, 0, −0.24). Here k is in the reciprocal axes of the conventional cell."]}, "run_times": {"this_calculation": ["The learned potential PET-OMat, first guess at the structure, which DFT may not use (34 atoms): 14 s on 4 vCPUs (Intel Xeon).", "VASP, r²SCAN single point, 2 runs (34 atoms): 5.2 min (12 k-points, spin-polarised, light settings) and 10 min (36 k-points) on 16 vCPUs.", "The learned potential PET-OMat, finite-difference Hessian to precondition DFT's relaxation (34 atoms): 17 s on 4 vCPUs (AMD EPYC).", "VASP, r²SCAN relaxation (34 atoms, 12 k-points, 6 steps): 22 min on 16 vCPUs (AMD EPYC).", "VASP, r²SCAN single point with band energies (34 atoms, 3×3×3 k-mesh, bands at 86 k-points): 44 min on 16 vCPUs (AMD EPYC).", "Together these used 22 vCPU-hours."]}}